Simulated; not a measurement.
{"formula": "Sc10Si3As3", "space_group": "P-62m", "property": "orbital make-up of the electronic states", "method": {"name": "r²SCAN, with Löwdin's projections of the states", "program": "our DFT code", "known_error": "In our tests on 61 crystals, our DFT code and VASP agreed within 0.05 eV on a centre and 1 point on a share nine times in ten, but another choice of orbitals often changes a share by 10 to 60% of itself, and typically moves a centre by 0.1 eV, or by 0.3 for an early metal's d and 0.7 for a metal's p."}, "notes": ["Our DFT code projects the states on free atoms' orbitals, made orthogonal by Löwdin's method, and our own script averages over energy, so counts and shares are approximate.", "A shell's centre is the mean energy of the middle 80% of its filled states, over all its element's atoms, and its marks are the means around their 10% and 90% points. Its count includes its share of the bonds, so a formally empty shell has one too.", "Energies are from the Fermi level, and states are counted down to −17 eV. A shell may have gaps between its marks, so its centre is a mean and needn't be a level. Weight in a distant band can pull a mark far out, and the centre too.", "Densities of states are of both spins, and are converged to about 5%, except beside narrow peaks and in dips. Those at the Fermi level are averaged over about 0.1 eV, so beside a steep edge they take in its tail.", "The rest of the states lies in shells that aren't named, such as most elements' outer s, or in no orbital, as between the atoms. Most metals' empty p shells aren't projected on, so their neighbours' counts and shares take in part of that weight.", "The d shell of Sc is wide enough to take in part of the neighbours' states, so its weight in the filled states and at the Fermi level can be too high."], "structure": {"cell": {"a": 7.894, "c": 5.781}, "sites": [["Sc", "3f", 0.2452, 0, 0], ["Sc", "3g", 0.7549, 0, 0.5], ["Sc", "4h", "1/3", "2/3", 0.2463], ["Si", "3f", 0.6107, 0, 0], ["As", "3g", 0.3895, 0, 0.5]], "relaxed_in": "r²SCAN", "starting_structure": "a calculated one from the Alexandria database"}, "values": {"filled_shells": {"Sc 3d": {"electrons_per_atom": 1.9, "centre_eV": -1.88, "lower_mark_eV": -5.7, "upper_mark_eV": -0.2}, "Si 3p": {"electrons_per_atom": 3.4, "centre_eV": -2.51, "lower_mark_eV": -4.6, "upper_mark_eV": -1.5}, "As 4s": {"electrons_per_atom": 1.6, "centre_eV": -11.79, "lower_mark_eV": -12.1, "upper_mark_eV": -9.9}, "As 4p": {"electrons_per_atom": 4.0, "centre_eV": -3.78, "lower_mark_eV": -5.0, "upper_mark_eV": -2.1}}, "states_at_the_fermi_level_per_eV_per_atom": 0.63, "mean_states_per_eV_per_atom_in_ranges_from_the_fermi_level": {"−1.5 to 0 eV": 0.44, "−0.3 to 0 eV": 0.58, "0 to 0.3 eV": 0.76, "0 to 1.5 eV": 0.82}, "shares_at_the_fermi_level_percent": {"Sc 3d": 89, "Si 3p": 2, "As 4p": 1, "the rest": 8}, "states_at_the_fermi_level_per_eV_per_atom_of_its_element": {"Sc 3d": 0.89, "Si 3p": 0.064, "As 4s": 0.005, "As 4p": 0.043}}, "ground_state": {"method": "r²SCAN", "program": "our DFT code", "energy_above_hull_meV_per_atom": 0, "magnetic_order": "none"}, "notes_on_the_results": {"notes": ["Within 1.5 eV of the Fermi level the density of states, per eV and atom and averaged over about 0.1 eV, is highest (1.15) at +1.10 eV. Within 1.5 eV of the Fermi level it is lowest (0.11) at −1.20 eV."]}, "run_times": {"this_property": ["Our DFT code, r²SCAN single point with density of states (16 atoms, 150 k-points, 1,200-point k-mesh for the density of states): 44 s on 16 vCPUs (AMD EPYC)."]}}